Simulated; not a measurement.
{"formula": "VCr3", "space_group": "Fm-3m", "property": "Bader charges", "method": {"name": "r²SCAN, with Bader's analysis of the density", "program": "our DFT code", "known_error": "In our tests on over 100 crystals, our DFT code's and VASP's mean charges of an element differed by 0.01 e in the median, and by about 0.3 e at most, in perchlorates, where our DFT code's match a calculation with all the electrons."}, "notes": ["Sites are numbered by element in the order of the structure's list, and are given only where an element's atoms differ by 0.05 e or more.", "A Bader charge is not an oxidation state: in a salt it's usually smaller, and in an alloy it also counts how the atoms share the space.", "Our own script averages the atoms' charges, and gives any maximum of the density on a bond between two like atoms of a non-metal or metalloid to those atoms.", "Electrons between the atoms, as in an electride, count as an atom's unless the density has a maximum there.", "The remaining notes are on the crystal's structure and ground state.", "r²SCAN puts the magnetic metals Cr, Fe and Co too low in energy beside many of their compounds, so one that has been made can seem unstable, most of all where that element is among its competing phases.", "r²SCAN can give a metal moments that are too large, or that the real one lacks, and can choose the wrong order."], "values": {"mean_charges_e": {"V": 0.48, "Cr": -0.16}, "charges_of_unlike_sites_e": {"Cr1": -0.09, "Cr2": -0.2}, "mean_basin_volumes_Å3": {"V": 11.5, "Cr": 13.3}}, "structure": {"cell": {"a": 5.898}, "sites": [["V", "4a", 0, 0, 0], ["Cr", "4b", 0.5, 0.5, 0.5], ["Cr", "8c", 0.25, 0.25, 0.25]], "relaxed_in": "r²SCAN", "starting_structure": "a calculated one from the Alexandria database"}, "ground_state": {"method": "r²SCAN", "program": "our DFT code", "energy_above_hull_meV_per_atom": 37, "magnetic_order": "ferrimagnetic"}, "run_times": {"this_property": ["Our DFT code, r²SCAN single point with Bader charges (4 atoms, 16×16×16 k-mesh, spin-polarised): 61 s on 4 vCPUs (Intel Xeon)."]}}